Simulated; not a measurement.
{"formula": "CuAu3Zn6", "space_group": "P2_1/m", "property": "plasma frequency and Fermi velocity", "method": {"name": "r²SCAN", "program": "The DFT code and BoltzTraP2 26.3.1", "known_error": "In our tests on 28 metals, its plasma frequencies missed the measured ones by 13% in the median and were mostly too high, most of all in the magnets Fe and FeSn, at 1.7 and 2.6 times the measured."}, "notes": ["BoltzTraP2 interpolated the bands from 11214 irreducible k-points. The sums over the Fermi surface are at 300 K, without spin–orbit coupling. The plasma frequency is Drude's, unscreened. All electrons are taken to have one mean free path λ, which isn't calculated. Correlations that make electrons heavier are left out."], "values": {"plasma_frequency_eV": 7.25, "rms_fermi_velocity_1e5_m_per_s": 11.0, "resistivity_times_mean_free_path_1e-16_ohm_m2": 10.8, "lowest_plasma_frequency_eV": 6.63, "highest_plasma_frequency_eV": 7.98, "resistivity_times_mean_free_path_along_best_axis_1e-16_ohm_m2": 9.16, "resistivity_times_mean_free_path_along_worst_axis_1e-16_ohm_m2": 12.4}, "structure": {"cell": {"a": 7.376, "b": 4.418, "c": 9.624, "beta": 109.99}, "sites": [["Cu", "2e", 0.1014, 0.25, 0.0651], ["Au", "2e", 0.3289, 0.25, 0.8794], ["Au", "2e", 0.7007, 0.25, 0.4784], ["Au", "2e", 0.917, 0.25, 0.2705], ["Zn", "2e", 0.1047, 0.25, 0.5709], ["Zn", "2e", 0.2985, 0.25, 0.3558], ["Zn", "2e", 0.4937, 0.25, 0.1732], ["Zn", "2e", 0.4999, 0.25, 0.6666], ["Zn", "2e", 0.7253, 0.25, 0.9697], ["Zn", "2e", 0.9125, 0.25, 0.7861]], "relaxed_in": "r²SCAN", "starting_structure": "a calculated one from the Alexandria database"}, "ground_state": {"method": "r²SCAN", "program": "dft", "energy_above_hull_meV_per_atom": 20, "magnetic_order": "none"}, "notes_on_the_results": {"notes": ["The plasma frequency is 7.98 eV along b, 7.09 at 5° from a and 6.63 at 5° from the normal to the ab plane, with a root mean square of 7.25. On their own k-mesh, these sums have 0.24 states per eV and atom at the Fermi level.", "The resistivity times λ is 9.16 × 10⁻¹⁶ Ω m² along b, 11.2 at 4° from a and 12.4 at 4° from the normal to the ab plane, with a harmonic mean of 10.8."]}, "run_times": {"this_property": ["r²SCAN single point with band energies, 31 runs (20 atoms, 144 k-points): from 14 s (bands at 77 k-points) to 2.4 min (bands at 747 k-points) on 16 vCPUs, summing to 31 min.", "BoltzTraP2, band interpolation and Boltzmann transport, 4 runs (20 atoms, 9 bands): from 15 s (77 irreducible k-points) to 23 s (1,448 irreducible k-points) on 4 vCPUs (Intel Xeon), summing to 72 s.", "BoltzTraP2, band interpolation and Boltzmann transport, 2 runs (20 atoms, 9 bands): 55 s (4,005 irreducible k-points) and 7.5 min (11,214 irreducible k-points) on 32 vCPUs (AMD EPYC).", "Together these used 13 vCPU-hours."]}}